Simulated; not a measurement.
{"material": "amorphous SiO₂/largely crystalline HfO₂ with an oxide layer of 50% La and 50% Tm", "family": "dipole layers between amorphous silica and largely crystalline hafnia", "design": {"dopant": "La", "codopant": "Tm", "share": 50}, "added_cations_1e14_per_cm2": {"La": 3.63, "Tm": 3.63}, "method": "Learned potentials made this structure. NEP89 quenched the two films, and PET-MAD relaxed them, and then, with every mass set to 25 u, melted the middle of the stack at 5000 K, held it at 3200 K for 4.5 ps, cooled it to 1400 K in 9 ps and then to 100 K, and relaxed it. r²SCAN in our DFT code at 500 eV (PAW, Γ point, dipole correction) then relaxed it for up to 12 steps, towards 0.12 eV/Å. Atoms tagged 0 stayed where the potentials put them, and those tagged 2 moved as one body. The undoped stacks' and crystalline oxides' values were calculated beforehand in our DFT code, with the same PAW files. A threshold shift is the vacuum step of a blank, which is the same stack with a layer of HfO₂, less this stack's. The learned potential is poor for open 4f shells, so it melted Lu in place of Tm, and only the DFT relaxation tells the two apart. There Tm is trivalent, with its 4f electrons held in the core, so their levels are left out of the gap.", "check_against_measurements": "This method missed its check: for six elements, differences between mean shifts were 0.32 V off, where 0.25 was allowed and predicting no change gives 0.44. That supports a large change's direction, and not its size. The other quantities are unchecked. No measured shift was compared for Tm.", "limits": "There is no silicon channel, gate metal or fixed charge, and the layer was put at the interface by hand. The potentials have no explicit long-range electrostatics. PET-MAD's energies favour large dipoles more than r²SCAN's do, so it probably exaggerates differences between layers. The slab's free faces can set its gap. The melt's height is fixed by an assumed volume for each oxide, which the added thickness mostly repeats.", "note": "This is one small glass. Its step scatters from glass to glass by 0.6 to 1.2 V, depending on the layer, so only the mean of many is a prediction. A state's shares are as our DFT code divides it among the atoms, and another division would give other shares.", "caution": "Some of these results are doubtful; see the notes after them.", "zero_of_the_shifts": "The blank only adds HfO₂ to HfO₂, which should shift nothing, yet its vacuum step lies 0.26 ± 0.05 V from that of the stack with no layer, for an unknown cause. So the zero of these shifts is unsure by about that much, and those from the blank were mostly more negative than the measured ones.", "threshold_shift_of_all_cells_V": {"mean": -0.441, "standard_error": 0.075, "cells": 128, "mean_from_the_stack_with_no_layer": -0.177}, "r2SCAN": {"vacuum_step_hafnia_less_silica_eV": -0.625, "slab_gap_eV": 4.131, "highest_filled_state_shares": {"O": 0.95, "Si": 0.0, "Hf": 0.04, "Tm": 0.0, "La": 0.0}, "lowest_empty_state_shares": {"O": 0.34, "Si": 0.03, "Hf": 0.21, "Tm": 0.02, "La": 0.4}, "threshold_shift_V": -0.391, "largest_force_left_eV_per_angstrom": 0.088, "dopants": {"La": {"effective_coordination_number": 5.98, "oxygen_bond_angstrom": 2.488, "share_of_its_oxygens_on_Si": 0.18, "share_of_its_oxygens_on_Hf": 0.86}, "Tm": {"effective_coordination_number": 5.13, "oxygen_bond_angstrom": 2.211, "share_of_its_oxygens_on_Si": 0.65, "share_of_its_oxygens_on_Hf": 0.41}}, "Si_O_Si_bridges": 42, "oxygens_on_one_Si": 12, "O_O_bonds": 0}, "structure_from_the_learned_potentials": {"cell_angstrom": [10.5, 10.5, 29.0], "elements": "O Si O O O Si Si Si Si O O Si O O O O Si O O O O O O Si O Si O O O O O Si O O O O Si O O Si O O Si O Si Si O O O Si Si Si Si O Si Si O Si O O O Si Si O O O O O O O O O O Hf O O O Hf Hf Hf O O O Hf O O O O Hf Hf Hf Hf O Hf Hf O O O O O Hf Hf O O O Hf Hf Hf O O O O O O O Hf O O O O O O O Hf O O Hf Hf Hf O O Hf O O O O Hf O O O O O O Hf O O O O Tm Tm La O La Tm O O O O O O La Tm O La", "tags": "10011101111111000001100011010111011110101011100001010001110100000111000122221112212121111111212211222121222122221112111221121212211122112211221211111111111111111111", "positions_angstrom": [[4.766, 0.297, 11.58], [4.524, 10.298, 5.688], [1.972, 4.996, 6.234], [3.06, 10.262, 9.588], [4.519, 5.279, 10.693], [3.601, 1.462, 11.498], [3.104, 3.962, 6.804], [9.658, 6.514, 12.035], [5.771, 9.65, 10.995], [0.859, 8.904, 9.986], [9.7, 6.862, 10.435], [2.11, 9.634, 10.747], [1.55, 8.642, 13.959], [7.227, 4.045, 10.636], [4.598, 0.019, 7.326], [3.506, 0.895, 5.025], [0.924, 6.164, 6.7], [7.426, 4.479, 6.081], [9.435, 8.549, 8.398], [0.78, 6.48, 12.423], [7.225, 10.201, 11.486], [1.912, 10.171, 6.63], [0.801, 6.593, 8.269], [9.848, 1.529, 6.032], [8.881, 7.378, 13.085], [5.789, 6.492, 11.021], [3.828, 8.836, 5.464], [8.67, 2.191, 11.337], [4.62, 3.964, 6.137], [2.801, 6.403, 16.229], [3.865, 2.601, 10.27], [0.008, 7.687, 9.26], [3.237, 8.404, 7.983], [6.876, 3.24, 13.038], [4.007, 4.471, 14.774], [2.649, 8.367, 11.629], [10.171, 1.297, 13.713], [7.57, 10.186, 7.282], [6.258, 5.928, 12.433], [2.565, 8.672, 6.508], [9.601, 0.241, 12.495], [9.697, 3.078, 6.439], [8.049, 3.557, 11.937], [5.5, 8.074, 11.351], [2.759, 5.546, 14.871], [2.15, 1.126, 5.908], [9.974, 0.565, 7.346], [9.91, 5.659, 6.316], [6.497, 2.114, 6.669], [3.41, 4.197, 9.913], [7.138, 0.727, 6.098], [8.598, 0.56, 11.233], [8.919, 4.444, 6.787], [8.658, 4.427, 8.406], [4.135, 9.626, 8.611], [7.264, 4.809, 9.228], [5.549, 9.534, 9.387], [1.998, 7.571, 12.906], [6.092, 4.233, 8.284], [2.172, 0.567, 11.586], [2.488, 2.455, 6.804], [8.942, 10.105, 8.164], [6.124, 3.7, 6.74], [1.508, 7.546, 6.026], [8.492, 1.073, 5.253], [6.791, 6.321, 9.715], [8.927, 0.224, 9.683], [2.074, 4.355, 10.799], [3.309, 4.565, 8.27], [6.03, 0.002, 5.152], [0.724, 1.404, 5.175], [3.754, 2.432, 12.819], [3.612, 2.658, 22.157], [5.362, 3.775, 22.438], [0.116, 5.185, 21.956], [5.356, 5.146, 23.907], [0.107, 3.716, 18.135], [7.03, 9.739, 19.246], [6.906, 5.617, 19.814], [7.115, 1.192, 23.548], [7.113, 10.435, 21.966], [7.021, 7.512, 18.827], [1.861, 10.396, 23.92], [8.852, 2.579, 18.715], [7.11, 7.909, 22.149], [5.307, 9.207, 20.266], [1.947, 9.4, 20.356], [2.798, 9.096, 17.666], [8.981, 7.626, 18.171], [3.635, 9.882, 19.376], [0.126, 5.163, 19.709], [7.312, 2.494, 15.119], [3.601, 5.186, 21.957], [1.814, 2.51, 18.387], [8.866, 3.774, 22.441], [8.859, 5.149, 23.908], [7.152, 0.389, 14.979], [5.034, 6.063, 18.876], [8.868, 10.396, 23.918], [5.363, 10.397, 23.921], [5.36, 9.027, 22.448], [3.55, 5.076, 19.772], [3.61, 10.434, 21.964], [8.342, 6.824, 16.394], [0.115, 2.659, 22.159], [3.606, 6.437, 23.542], [1.863, 3.776, 22.445], [0.094, 10.054, 19.915], [0.114, 10.436, 21.96], [0.109, 7.91, 22.152], [5.366, 2.339, 23.968], [1.855, 7.589, 23.971], [0.066, 1.294, 18.982], [0.235, 8.467, 18.8], [5.39, 10.424, 17.959], [3.614, 1.19, 23.548], [10.33, 0.267, 14.945], [10.462, 6.113, 17.785], [1.989, 6.327, 19.379], [1.865, 2.339, 23.975], [5.361, 7.586, 23.97], [9.121, 3.762, 20.322], [8.773, 9.282, 20.294], [7.108, 6.439, 23.537], [9.303, 4.754, 12.175], [7.105, 5.185, 21.952], [1.603, 7.42, 17.603], [8.861, 9.027, 22.444], [0.115, 1.188, 23.548], [8.514, 2.545, 16.729], [3.722, 0.103, 15.084], [5.498, 10.251, 15.918], [7.117, 2.66, 22.154], [8.856, 7.589, 23.969], [3.278, 1.297, 19.191], [1.783, 3.838, 20.263], [1.859, 9.027, 22.445], [3.608, 7.91, 22.158], [5.346, 4.01, 20.338], [7.198, 4.496, 15.463], [1.859, 5.147, 23.918], [8.864, 2.34, 23.975], [0.335, 8.31, 16.294], [0.109, 6.441, 23.542], [1.018, 2.128, 13.377], [5.378, 2.11, 15.969], [3.063, 6.451, 13.501], [8.919, 6.3, 19.829], [3.376, 2.236, 15.026], [1.671, 9.923, 15.648], [5.416, 2.465, 18.459], [1.974, 1.771, 16.557], [6.01, 6.322, 16.543], [0.978, 4.068, 12.55], [1.359, 4.736, 14.62], [9.103, 2.503, 14.037], [6.026, 8.382, 15.636], [3.403, 3.797, 18.18], [7.319, 4.256, 18.434], [8.211, 9.457, 17.601], [8.707, 8.894, 14.994], [5.038, 4.332, 12.838], [7.421, 1.278, 19.241], [9.521, 4.776, 16.054]]}, "structure_after_r2SCAN": {"cell_angstrom": [10.5, 10.5, 29.0], "elements": "O Si O O O Si Si Si Si O O Si O O O O Si O O O O O O Si O Si O O O O O Si O O O O Si O O Si O O Si O Si Si O O O Si Si Si Si O Si Si O Si O O O Si Si O O O O O O O O O O Hf O O O Hf Hf Hf O O O Hf O O O O Hf Hf Hf Hf O Hf Hf O O O O O Hf Hf O O O Hf Hf Hf O O O O O O O Hf O O O O O O O Hf O O Hf Hf Hf O O Hf O O O O Hf O O O O O O Hf O O O O Tm Tm La O La Tm O O O O O O La Tm O La", "tags": "10011101111111000001100011010111011110101011100001010001110100000111000122221112212121111111212211222121222122221112111221121212211122112211221211111111111111111111", "positions_angstrom": [[4.78, 0.227, 11.538], [4.524, 10.298, 5.688], [1.972, 4.996, 6.234], [3.04, 10.236, 9.575], [4.472, 5.275, 10.627], [3.631, 1.406, 11.405], [3.104, 3.962, 6.804], [9.628, 6.354, 11.904], [5.784, 9.566, 10.981], [0.828, 8.859, 10.021], [9.629, 6.784, 10.332], [2.114, 9.568, 10.748], [1.302, 8.504, 13.717], [7.223, 3.9, 10.534], [4.598, 0.019, 7.326], [3.506, 0.895, 5.025], [0.924, 6.164, 6.7], [7.426, 4.479, 6.081], [9.435, 8.549, 8.398], [0.752, 6.308, 12.22], [7.239, 10.158, 11.432], [1.912, 10.171, 6.63], [0.801, 6.593, 8.269], [9.848, 1.529, 6.032], [8.817, 7.174, 12.956], [5.73, 6.386, 11.025], [3.828, 8.836, 5.464], [8.871, 2.124, 11.22], [4.62, 3.964, 6.137], [2.602, 6.18, 16.125], [3.892, 2.527, 10.174], [-0.013, 7.665, 9.25], [3.237, 8.404, 7.983], [6.873, 2.847, 12.764], [3.656, 4.217, 14.745], [2.679, 8.259, 11.562], [10.103, 1.136, 13.726], [7.57, 10.186, 7.282], [6.221, 5.785, 12.414], [2.565, 8.672, 6.508], [9.598, 0.135, 12.453], [9.697, 3.078, 6.439], [8.06, 3.392, 11.79], [5.529, 7.996, 11.364], [2.496, 5.358, 14.753], [2.15, 1.126, 5.908], [9.974, 0.565, 7.346], [9.91, 5.659, 6.316], [6.497, 2.114, 6.669], [3.432, 4.148, 9.901], [7.138, 0.727, 6.098], [8.628, 0.493, 11.197], [8.919, 4.444, 6.787], [8.658, 4.427, 8.406], [4.135, 9.626, 8.611], [7.266, 4.791, 9.217], [5.539, 9.461, 9.375], [1.908, 7.424, 12.76], [6.092, 4.233, 8.284], [2.19, 0.514, 11.567], [2.488, 2.455, 6.804], [8.942, 10.105, 8.164], [6.124, 3.7, 6.74], [1.508, 7.546, 6.026], [8.492, 1.073, 5.253], [6.803, 6.266, 9.76], [8.942, 0.188, 9.659], [2.055, 4.199, 10.739], [3.309, 4.565, 8.27], [6.03, 0.002, 5.152], [0.724, 1.404, 5.175], [3.753, 2.37, 12.722], [3.26, 2.203, 21.823], [5.01, 3.319, 22.105], [-0.237, 4.73, 21.623], [5.003, 4.69, 23.574], [-0.21, 3.331, 17.813], [6.686, 9.352, 18.921], [6.548, 5.202, 19.513], [6.762, 0.736, 23.214], [6.76, 9.98, 21.632], [6.664, 7.093, 18.49], [1.509, 9.94, 23.586], [8.552, 2.183, 18.38], [6.757, 7.454, 21.815], [4.98, 8.79, 19.95], [1.574, 8.992, 20.04], [2.438, 8.794, 17.46], [8.623, 7.191, 17.873], [3.294, 9.547, 19.172], [-0.21, 4.755, 19.4], [7.042, 2.113, 14.81], [3.248, 4.73, 21.623], [1.498, 2.114, 18.138], [8.513, 3.318, 22.107], [8.506, 4.693, 23.574], [6.9, 0.066, 14.662], [4.662, 5.704, 18.62], [8.515, 9.941, 23.584], [5.01, 9.941, 23.587], [5.007, 8.571, 22.114], [3.199, 4.674, 19.462], [3.257, 9.979, 21.63], [8.008, 6.392, 16.086], [-0.238, 2.203, 21.825], [3.253, 5.981, 23.208], [1.51, 3.321, 22.111], [-0.278, 9.663, 19.602], [-0.238, 9.981, 21.626], [-0.244, 7.455, 21.818], [5.014, 1.883, 23.634], [1.502, 7.134, 23.638], [-0.268, 0.892, 18.652], [-0.158, 8.073, 18.516], [5.057, 10.072, 17.673], [3.261, 0.734, 23.214], [10.088, 0.064, 14.922], [10.16, 5.734, 17.488], [1.619, 5.922, 19.144], [1.513, 1.883, 23.641], [5.008, 7.131, 23.636], [8.768, 3.324, 19.989], [8.412, 8.864, 19.97], [6.755, 5.984, 23.203], [9.26, 4.619, 12.064], [6.753, 4.729, 21.619], [1.275, 7.096, 17.405], [8.508, 8.571, 22.11], [-0.238, 0.732, 23.214], [8.157, 2.327, 16.411], [3.45, -0.188, 14.815], [5.21, 9.949, 15.622], [6.764, 2.204, 21.82], [8.503, 7.133, 23.635], [2.963, 0.956, 18.978], [1.434, 3.408, 19.947], [1.506, 8.571, 22.111], [3.255, 7.454, 21.824], [4.99, 3.599, 20.01], [6.484, 4.118, 14.942], [1.507, 4.691, 23.585], [8.511, 1.884, 23.641], [0.08, 7.944, 16.018], [-0.244, 5.985, 23.208], [1.023, 1.91, 13.487], [5.142, 1.74, 15.696], [2.921, 6.321, 13.465], [8.567, 5.867, 19.517], [3.058, 1.961, 14.794], [1.453, 9.639, 15.514], [5.097, 2.094, 18.127], [1.722, 1.336, 16.351], [5.594, 6.038, 16.333], [0.892, 3.824, 12.404], [1.059, 4.639, 14.449], [9.064, 2.389, 13.955], [5.661, 8.066, 15.386], [3.06, 3.422, 17.854], [6.938, 3.885, 18.111], [7.882, 9.037, 17.279], [8.506, 8.621, 14.795], [5.186, 4.174, 13.138], [7.132, 0.874, 18.884], [9.277, 4.462, 15.721]]}, "notes_on_the_results": {"known_limit": "Where our DFT code holds a lanthanide's 4f shell in the core, it uses pslibrary's PAW files with an added f projector. That projector was set by agreement with VASP, so a repeat in VASP isn't wholly independent. "}, "run_times": ["melt and quench of 2 cells with the learned potential PET-MAD, 64 runs (164 atoms): 2,121 to 5,505 s each on 4 vCPUs (AMD EPYC, Intel Xeon).", "r²SCAN relaxation in our DFT code, 128 runs (164 atoms): 119 to 1,366 s each on 16 vCPUs (AMD EPYC, Intel Xeon).", "HSE06 single point in our DFT code, 4 runs (164 atoms): 464 to 1,400 s each on 16 vCPUs (AMD EPYC, Intel Xeon)."]}